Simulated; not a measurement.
{"formula": "RuO2", "space_group": "P4_2/mnm", "property": "the optical frequencies, with the atoms that move in each", "method": {"name": "lattice dynamics at Γ, starting from the crystal as relaxed in r²SCAN+rVV10", "program": "our DFT code", "run_in": "r²SCAN+rVV10", "as_run": ["Our DFT code calculated the vibrations at Γ from displacements in r²SCAN+rVV10, for the relaxed crystal, in its magnetic order."], "in_general": "The harmonic frequencies at the zone centre of the primitive cell are calculated in the ground state's own method and magnetic order, for a metal or an insulator. They leave out the longitudinal shift, anharmonicity and the rest of the zone, so they can't show that a crystal is stable. Against 15 or more crystals' measurements, r²SCAN's and HSE06's highest frequency was typically 2 or 3% off, more if soft. Our DFT code gives the force constants, or VASP the forces on displaced atoms, from which our own scripts take them. The scripts impose the crystal's symmetry and the acoustic sum rule, and find the modes.", "caveats": ["The ground state's runs didn't search the filling of the open d or f shell, so a state of lower energy, perhaps with a gap, may have been missed."]}, "notes": ["Our DFT code calculated the vibrations at Γ from displacements in r²SCAN+rVV10, for the relaxed crystal, in its magnetic order."], "structure": {"cell": {"a": 4.482, "c": 3.108}, "sites": [["Ru", "2a", 0, 0, 0], ["O", "4f", 0.3046, 0.3046, 0]], "relaxed_in": "r²SCAN+rVV10", "starting_structure": "a measured one from the Crystallography Open Database"}, "values": {"lowest_optical_vibration_at_Γ_in_cm⁻¹": 172, "highest_vibration_at_Γ_without_the_longitudinal_shift_in_cm⁻¹": 720}, "notes_on_the_results": {"notes": ["Optical vibrations at Γ in cm⁻¹, each with the element that has the largest share of its kinetic energy: 172 (100% O), 181 (93% Ru), 300 (×2, 99% Ru), 403 (×2, 86% O), 413 (100% O), 506 (76% O), 529 (×2, 100% O), 572 (93% O), 657 (×2, 89% O), 674 (100% O), 720 (100% O).", "Each element's frequency in cm⁻¹, if one of its atoms moved in every primitive cell, all in step, with the other atoms held, as a root mean square over sites and directions: Ru 269 and O 523. That leaves out the forces between an atom and its own copies, the nearest 3.1 Å away, so an atom that moved alone could be far faster. The root mean square of all the frequencies at Γ, with the three acoustic ones as zero, is 455 cm⁻¹."]}, "run_times": {"this_calculation": ["Our DFT code, r²SCAN+rVV10 finite-difference Γ-point phonons with their ground state (6 atoms, 1,408 k-points, spin-polarised): 3.0 min on 16 vCPUs (AMD EPYC)."]}}